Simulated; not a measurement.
{"formula": "C26H22Cu3N8O10", "space_group": "P-1", "property": "refractive index and optical absorption", "method": {"name": "r²SCAN+rVV10 by independent particles, moved to HSE06's gap, without excitons, local fields, phonons or spin–orbit coupling", "program": "dft", "known_error": "We have no test on magnets, and in our tests on 54 other crystals with direct gaps over 1.2 eV, it missed the refractive index measured below the gap by 3% on average."}, "notes": ["The onsets share the error of HSE06's gap. In our tests on nine magnetic oxides of copper, HSE06's gap was always wider than the measured one, by 1.4 eV on average.", "Coordinates of k are in the reciprocal axes of the conventional cell.", "The remaining notes are on the crystal's structure and ground state.", "r²SCAN binds monovalent Cu in oxides too weakly against divalent Cu and the metal, by about 0.1 eV for each Cu atom in our test against measurement. So it makes Cu₂O unstable against CuO and Cu, though the real one is stable.", "Without a U, the gap in r²SCAN+rVV10 of a compound with moments on an open d shell can be several times too narrow.", "r²SCAN+rVV10 can choose the wrong magnetic order, or give one to a crystal that really has none."], "caution": "Some of these results are doubtful; see the notes after them.", "structure": {"cell": {"a": 7.758, "b": 9.611, "c": 10.198, "alpha": 107.8, "beta": 110.1, "gamma": 95.16}, "sites": [["Cu", "1a", 0, 0, 0], ["Cu", "2i", 0.1038, 0.7423, 0.3485], ["C", "2i", 0.0227, 0.3599, 0.4523], ["C", "2i", 0.0842, 0.4662, 0.4037], ["C", "2i", 0.1273, 0.4249, 0.9708], ["C", "2i", 0.168, 0.5301, 0.1103], ["C", "2i", 0.186, 0.0955, 0.7552], ["C", "2i", 0.2858, 0.8139, 0.0244], ["C", "2i", 0.3189, 0.2135, 0.1986], ["C", "2i", 0.3348, 0.0406, 0.4619], ["C", "2i", 0.3833, 0.0688, 0.1587], ["C", "2i", 0.3875, 0.0825, 0.82], ["C", "2i", 0.4309, 0.9415, 0.7854], ["C", "2i", 0.4672, 0.793, 0.0836], ["C", "2i", 0.502, 0.1451, 0.5278], ["O", "2i", 0.0656, 0.0106, 0.7665], ["O", "2i", 0.1421, 0.2026, 0.1322], ["O", "2i", 0.1565, 0.1928, 0.6936], ["O", "2i", 0.3751, 0.4906, 0.8073], ["O", "2i", 0.4332, 0.3302, 0.2908], ["N", "2i", 0.0411, 0.6062, 0.1409], ["N", "2i", 0.0612, 0.6075, 0.4499], ["N", "2i", 0.2449, 0.9484, 0.0642], ["N", "2i", 0.33, 0.8936, 0.4332], ["H", "2i", 0.0381, 0.2455, 0.4105], ["H", "2i", 0.1524, 0.4362, 0.3256], ["H", "2i", 0.1695, 0.7219, 0.9438], ["H", "2i", 0.2316, 0.3658, 0.948], ["H", "2i", 0.2002, 0.0713, 0.4283], ["H", "2i", 0.3056, 0.5533, 0.1984], ["H", "2i", 0.3089, 0.3883, 0.7436], ["H", "2i", 0.3235, 0.8408, 0.7128], ["H", "2i", 0.4163, 0.5381, 0.7485], ["H", "2i", 0.4914, 0.6805, 0.0519], ["H", "2i", 0.5024, 0.2625, 0.5467]], "relaxed_in": "r²SCAN+rVV10", "starting_structure": "a measured one from the Crystallography Open Database"}, "values": {"refractive_index_at_long_wavelengths": 1.88, "electronic_permittivity": 3.55, "refractive_index_at_589_nm": 2.02, "refractive_index_at_589_nm_by_polarisation": {"at 9° from c": 1.83, "at 43° from a": 1.98, "at 48° from b": 2.22}, "birefringence_at_long_wavelengths": 0.292, "birefringence_at_589_nm": 0.39, "abbe_number": null, "onset_of_direct_absorption_at_1_per_μm_eV": 2.8, "onset_above_band_gap_eV": 0.25, "onset_of_direct_absorption_at_10_per_μm_eV": 2.85, "direct_absorption_at_589_nm_per_μm": 0, "efficiency_of_an_ideal_solar_cell_0.5_μm_thick_by_direct_absorption_percent": 6.9}, "ground_state": {"method": "r²SCAN+rVV10", "program": "dft", "energy_above_hull_meV_per_atom": 229, "magnetic_order": "ferromagnetic", "kind_of_order_is_decided_in_this_method": false}, "notes_on_the_results": {"notes": ["Every transition is moved up by 1.30 eV, which makes the least direct gap 2.56 eV, as in HSE06. That is also its band gap.", "The transition across r²SCAN+rVV10's least direct gap, at the zone-boundary point k = (0.5, −0.5, 0), is forbidden or nearly so: its Kane energy 2|p|²/m is under 0.01 eV. The first transition at that point whose mean Kane energy is 1 eV or more lies 2.81 eV higher.", "Some polarisation reaches 1 per μm at 2.79 eV, and at 3.02 eV all of them do, a spread of 0.23 eV. The first polarisation lies at 48° from b and the last at 37° from a, 88° apart.", "Up to 10 eV, the mean ε₂, smoothed by 0.1 eV, has 5 peaks, of which the lowest in energy and the most prominent are 3.1 at 3.2 eV, 3.4 at 5.7 eV, 3.0 at 6.9 eV and 2.0 at 9.0 eV.", "The mean index rises by 0.1907 from 656 to 486 nm, for an Abbe number of 5.3, which doesn't count, since the crystal absorbs at or near those wavelengths.", "Sunlight (AM1.5G) offers 5.5 mA/cm² above the band gap of 2.56 eV, of which a film 500 nm thick on a mirror, with no reflection at its front, absorbs 3.4. With only the radiative loss of a perfect absorber with that gap, a film's efficiency would be 6.9%. That is as uncertain as the absorption near the edge.", "The shift exceeds the gap that it corrects, so the strength of the absorption near the edge is uncertain. Where that absorption is strong, the index is uncertain too, even at long wavelengths. In a magnet one shift for all transitions is crude, and those within an ion's own shell, which colour many such crystals, are missing. Local fields, which are strong in a molecule or a molecular ion, would lower the index most along its bonds, and can halve the birefringence, though they hardly changed a carbonate's.", "The remaining notes are on the crystal's structure and ground state.", "Its volume ends 6% smaller than in the measured structure from which it began.", "The magnetic order is undecided, since the lowest states are too close to rank with confidence. The spins lie 7.8 Å or more apart and hardly couple, so they would be paramagnetic at all but the lowest temperatures."]}, "run_times": {"this_property": ["HSE06 single point with band energies (69 atoms, 12 k-points, bands at 7 k-points, spin-polarised): 62 s on 32 vCPUs (AMD EPYC).", "r²SCAN+rVV10 single point with independent-particle optics (69 atoms, 96 k-points, 305 bands, k·p interpolation between the k-points, spin-polarised): 4.9 min on 16 vCPUs (AMD EPYC).", "r²SCAN+rVV10 single point with independent-particle optics (69 atoms, 96 k-points, 1 k-point for the optics, 82 empty bands, spin-polarised): 3.1 min on 16 vCPUs (AMD EPYC).", "Together these used 2.7 vCPU-hours."]}}